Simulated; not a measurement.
{"material": "amorphous SiO₂/largely crystalline HfO₂ with an oxide layer of 50% P and 50% Y", "family": "dipole layers between amorphous silica and largely crystalline hafnia", "design": {"dopant": "P", "codopant": "Y", "share": 50}, "added_cations_1e14_per_cm2": {"P": 3.63, "Y": 3.63}, "method": "Learned potentials made this structure. NEP89 quenched the two films, and PET-MAD relaxed them, and then, with every mass set to 25 u, melted the middle of the stack at 5000 K, held it at 3200 K for 4.5 ps, cooled it to 1400 K in 9 ps and then to 100 K, and relaxed it. r²SCAN at 500 eV (PAW, Γ point, dipole correction) then relaxed it for up to 12 steps, towards 0.12 eV/Å. Atoms tagged 0 stayed where the potentials put them, and those tagged 2 moved as one body. A threshold shift is the vacuum step of a blank, which is the same stack with a layer of HfO₂, less this stack's. In trials with P alone, no chain of bonds joined the silica to the hafnia in 3 of 16 cells. The shift of such a cell is that of two separate faces with the oxide between them, and not of a bonded gate stack.", "check_against_measurements": "This method missed its check: for six elements, differences between mean shifts were 0.32 V off, where 0.25 was allowed and predicting no change gives 0.44. That supports a large change's direction, and not its size. The other quantities are unchecked. No measured shift was compared for P. Measured with Y alone, in other stacks: −0.14 V for 0.1 nm of its oxide, and −0.22 V for 0.7 nm (Zheng et al., IEEE Transactions on Electron Devices, 2022).", "limits": "There is no silicon channel, gate metal or fixed charge, and the layer was put at the interface by hand. The potentials have no explicit long-range electrostatics. PET-MAD's energies favour large dipoles more than r²SCAN's do, so it probably exaggerates differences between layers. The slab's free faces can set its gap.", "note": "This is one small glass. Its step scatters by about 0.8 V from glass to glass, so only the mean of many is a prediction. A state's shares are as the DFT code divides it among the atoms, and another division would give other shares.", "caution": "Some of these results are doubtful; see the notes after them.", "zero_of_the_shifts": "The blank only adds HfO₂ to HfO₂, which should shift nothing, yet its vacuum step lies 0.26 ± 0.05 V from that of the stack with no layer, for an unknown cause. So the zero of these shifts is unsure by about that much, and those from the blank were mostly more negative than the measured ones.", "threshold_shift_of_all_cells_V": {"mean": -0.352, "standard_error": 0.103, "cells": 126, "mean_from_the_stack_with_no_layer": -0.091}, "r2SCAN": {"vacuum_step_hafnia_less_silica_eV": -0.129, "slab_gap_eV": 4.384, "highest_filled_state_shares": {"O": 0.94, "Si": 0.0, "Hf": 0.06, "P": 0.0, "Y": 0.0}, "lowest_empty_state_shares": {"O": 0.72, "Si": 0.27, "Hf": 0.01, "P": 0.0, "Y": 0.01}, "threshold_shift_V": -1.266, "largest_force_left_eV_per_angstrom": 0.046, "dopants": {"P": {"effective_coordination_number": 3.9, "oxygen_bond_angstrom": 1.535, "share_of_its_oxygens_on_Si": 0.06, "share_of_its_oxygens_on_Hf": 0.44}, "Y": {"effective_coordination_number": 4.97, "oxygen_bond_angstrom": 2.251, "share_of_its_oxygens_on_Si": 0.05, "share_of_its_oxygens_on_Hf": 0.47}}, "Si_O_Si_bridges": 47, "oxygens_on_one_Si": 2, "O_O_bonds": 0}, "structure_from_the_learned_potentials": {"cell_angstrom": [10.5, 10.5, 30.0], "elements": "O O Si O Si O O O O O Si Si O O O O O O O Si O O Si O O O O O Si O O O O Si O Si O Si O O Si O O O Si O O O Si O Si Si Si Si Si O O O O O O O O O Si Si Si Si O Si O Si O O O Hf O O O O O O O Hf Hf O O O O O Hf Hf O O O O O O Hf Hf O O Hf O Hf O O Hf Hf O Hf Hf O O Hf O Hf O O Hf O O O O O O Hf O Hf O O Hf O O O Hf O Hf Hf O O Hf Hf O O P O O O P O Y P O O Y O Y O O O O O P Y O O O", "tags": "111011001000011111000100110010101011101010011011010000000011000001111111212212121112222111212211112111111221122112221222212122221122111211222112111111111111111111111111", "positions_angstrom": [[1.989, 3.362, 12.006], [10.211, 4.714, 9.605], [2.058, 0.637, 9.598], [2.556, 7.418, 8.797], [1.156, 1.986, 12.021], [7.76, 1.566, 13.381], [2.048, 0.667, 7.97], [3.734, 3.728, 6.036], [1.701, 9.573, 9.899], [0.396, 8.59, 7.752], [4.088, 7.032, 8.446], [5.14, 9.681, 6.917], [4.251, 5.845, 7.359], [1.958, 0.827, 12.856], [4.491, 10.008, 11.147], [8.193, 3.99, 12.482], [0.154, 7.388, 10.0], [0.773, 5.64, 11.796], [7.866, 5.01, 7.647], [4.957, 4.532, 6.721], [5.914, 10.472, 8.119], [8.213, 0.019, 9.349], [1.022, 4.642, 8.61], [4.654, 8.32, 7.657], [6.145, 1.486, 10.251], [6.563, 8.807, 10.321], [7.579, 8.41, 7.948], [7.849, 2.363, 8.387], [8.676, 2.47, 12.374], [9.134, 9.117, 5.875], [10.218, 2.185, 12.861], [1.551, 3.405, 7.698], [7.183, 4.228, 10.019], [1.189, 8.236, 9.1], [6.466, 9.867, 12.833], [10.168, 5.999, 10.651], [4.982, 7.721, 12.201], [7.139, 3.821, 8.467], [3.478, 5.545, 11.884], [9.204, 5.132, 5.504], [2.13, 4.841, 11.363], [6.347, 9.361, 5.842], [3.873, 10.435, 6.244], [2.217, 4.828, 9.719], [5.678, 9.058, 11.665], [7.524, 7.031, 5.761], [6.118, 5.498, 11.926], [0.946, 1.469, 10.491], [2.306, 0.413, 6.386], [3.428, 1.434, 10.127], [7.704, 5.474, 6.099], [7.001, 9.549, 8.942], [0.225, 5.644, 5.892], [2.143, 3.384, 6.156], [7.676, 8.526, 6.322], [5.615, 3.677, 7.938], [6.231, 4.824, 5.692], [2.024, 1.841, 5.653], [4.826, 6.578, 9.816], [8.664, 1.986, 10.872], [0.423, 7.21, 5.436], [0.58, 5.734, 7.486], [1.295, 9.807, 5.72], [1.266, 4.502, 5.327], [0.193, 8.676, 6.161], [4.82, 6.317, 11.43], [7.529, 4.993, 11.385], [7.686, 1.484, 9.721], [8.648, 6.152, 11.17], [6.217, 0.838, 13.511], [5.11, 1.607, 12.547], [4.755, 1.09, 11.008], [9.171, 6.862, 22.838], [1.908, 0.282, 18.928], [7.421, 9.614, 24.612], [5.674, 8.326, 24.232], [3.881, 0.104, 20.79], [2.175, 4.342, 22.648], [6.895, 6.814, 17.628], [3.925, 1.932, 24.67], [7.619, 5.503, 21.019], [0.449, 8.313, 20.663], [5.067, 5.931, 15.4], [9.177, 3.083, 24.236], [0.422, 0.498, 23.137], [5.679, 4.334, 22.651], [0.427, 1.932, 24.665], [5.786, 4.998, 19.176], [2.396, 3.195, 18.59], [8.046, 1.503, 16.997], [9.172, 8.326, 24.23], [9.322, 9.701, 20.544], [3.918, 9.616, 24.606], [7.422, 7.174, 24.658], [5.415, 3.1, 16.981], [3.251, 10.38, 14.905], [2.845, 8.325, 19.187], [5.496, 7.911, 19.983], [7.423, 5.743, 23.132], [5.891, 1.148, 17.063], [7.481, 10.479, 20.972], [1.953, 5.796, 19.075], [5.813, 10.08, 20.021], [3.761, 2.952, 20.748], [2.019, 9.627, 20.533], [3.92, 7.176, 24.658], [3.923, 4.371, 24.604], [2.034, 4.194, 20.497], [5.989, 4.979, 17.028], [0.418, 9.617, 24.602], [3.921, 5.745, 23.132], [7.078, 6.749, 19.584], [7.538, 2.889, 20.932], [7.427, 1.93, 24.673], [3.923, 0.498, 23.144], [0.424, 4.373, 24.599], [3.856, 6.651, 19.351], [5.677, 9.584, 22.653], [2.174, 6.864, 22.834], [5.677, 3.08, 24.238], [2.176, 1.612, 22.85], [9.292, 6.53, 16.385], [5.672, 6.858, 22.842], [0.398, 0.303, 21.07], [2.17, 9.588, 22.648], [9.175, 4.337, 22.648], [2.176, 3.084, 24.234], [5.676, 1.609, 22.857], [3.429, 1.59, 19.164], [8.656, 8.0, 19.542], [9.174, 1.612, 22.852], [7.424, 0.495, 23.145], [0.496, 3.04, 20.777], [0.261, 5.56, 20.963], [3.777, 5.614, 21.002], [2.172, 8.328, 24.227], [0.383, 8.288, 17.766], [5.755, 3.542, 20.647], [0.422, 5.747, 23.126], [7.427, 4.37, 24.606], [9.167, 9.587, 22.651], [9.244, 3.933, 20.561], [0.306, 6.94, 19.24], [0.423, 7.177, 24.654], [2.594, 5.352, 15.536], [9.28, 1.503, 17.964], [3.31, 7.744, 16.113], [9.204, 2.676, 18.887], [5.98, 0.879, 15.075], [9.218, 5.182, 17.04], [10.48, 1.516, 17.004], [2.227, 9.49, 16.997], [2.078, 0.674, 14.448], [4.044, 5.806, 17.508], [6.468, 9.92, 18.172], [1.822, 3.549, 16.545], [5.559, 1.636, 19.382], [9.333, 0.872, 15.113], [10.368, 4.298, 16.628], [0.83, 10.401, 14.949], [2.001, 2.124, 14.953], [8.527, 9.598, 15.451], [9.308, 5.424, 18.653], [3.686, 6.287, 16.009], [8.535, 8.486, 17.152], [3.98, 0.61, 17.463], [9.246, 0.126, 18.695], [7.916, 4.429, 16.748]]}, "structure_after_r2SCAN": {"cell_angstrom": [10.5, 10.5, 30.0], "elements": "O O Si O Si O O O O O Si Si O O O O O O O Si O O Si O O O O O Si O O O O Si O Si O Si O O Si O O O Si O O O Si O Si Si Si Si Si O O O O O O O O O Si Si Si Si O Si O Si O O O Hf O O O O O O O Hf Hf O O O O O Hf Hf O O O O O O Hf Hf O O Hf O Hf O O Hf Hf O Hf Hf O O Hf O Hf O O Hf O O O O O O Hf O Hf O O Hf O O O Hf O Hf Hf O O Hf Hf O O P O O O P O Y P O O Y O Y O O O O O P Y O O O", "tags": "111011001000011111000100110010101011101010011011010000000011000001111111212212121112222111212211112111111221122112221222212122221122111211222112111111111111111111111111", "positions_angstrom": [[2.001, 3.357, 11.965], [10.208, 4.703, 9.597], [2.052, 0.641, 9.592], [2.556, 7.418, 8.797], [1.151, 1.994, 11.969], [7.756, 1.574, 13.3], [2.048, 0.667, 7.97], [3.734, 3.728, 6.036], [1.687, 9.58, 9.895], [0.396, 8.59, 7.752], [4.088, 7.032, 8.446], [5.14, 9.681, 6.917], [4.251, 5.845, 7.359], [1.924, 0.787, 12.744], [4.484, 10.009, 11.087], [8.2, 4.015, 12.461], [0.161, 7.379, 9.99], [0.758, 5.627, 11.787], [7.866, 5.01, 7.647], [4.957, 4.532, 6.721], [5.914, 10.472, 8.119], [8.217, 0.014, 9.348], [1.022, 4.642, 8.61], [4.654, 8.32, 7.657], [6.149, 1.478, 10.225], [6.557, 8.798, 10.308], [7.579, 8.41, 7.948], [7.849, 2.363, 8.387], [8.674, 2.496, 12.333], [9.134, 9.117, 5.875], [10.22, 2.209, 12.814], [1.551, 3.405, 7.698], [7.17, 4.239, 10.013], [1.189, 8.236, 9.1], [6.447, 9.888, 12.79], [10.162, 5.996, 10.642], [4.962, 7.736, 12.184], [7.139, 3.821, 8.467], [3.467, 5.56, 11.872], [9.204, 5.132, 5.504], [2.123, 4.849, 11.358], [6.347, 9.361, 5.842], [3.873, 10.435, 6.244], [2.214, 4.842, 9.711], [5.66, 9.066, 11.643], [7.524, 7.031, 5.761], [6.113, 5.512, 11.918], [0.927, 1.499, 10.432], [2.306, 0.413, 6.386], [3.422, 1.443, 10.099], [7.704, 5.474, 6.099], [7.001, 9.549, 8.942], [0.225, 5.644, 5.892], [2.143, 3.384, 6.156], [7.676, 8.526, 6.322], [5.615, 3.677, 7.938], [6.231, 4.824, 5.692], [2.024, 1.841, 5.653], [4.83, 6.576, 9.81], [8.679, 2.025, 10.829], [0.423, 7.21, 5.436], [0.58, 5.734, 7.486], [1.295, 9.807, 5.72], [1.266, 4.502, 5.327], [0.193, 8.676, 6.161], [4.812, 6.327, 11.428], [7.523, 5.016, 11.372], [7.69, 1.48, 9.712], [8.637, 6.169, 11.132], [6.21, 0.861, 13.46], [5.094, 1.624, 12.498], [4.75, 1.094, 10.975], [9.184, 6.948, 22.655], [1.925, 0.382, 18.757], [7.435, 9.701, 24.429], [5.688, 8.412, 24.049], [3.895, 0.212, 20.631], [2.189, 4.428, 22.465], [6.885, 6.939, 17.429], [3.939, 2.018, 24.488], [7.614, 5.596, 20.83], [0.48, 8.415, 20.464], [4.994, 5.952, 15.181], [9.191, 3.17, 24.053], [0.436, 0.584, 22.954], [5.693, 4.42, 22.468], [0.44, 2.018, 24.482], [5.794, 5.136, 18.979], [2.402, 3.288, 18.426], [8.097, 1.588, 16.796], [9.186, 8.413, 24.047], [9.348, 9.811, 20.364], [3.932, 9.702, 24.423], [7.436, 7.261, 24.476], [5.477, 3.212, 16.878], [3.354, 10.359, 14.682], [2.926, 8.455, 18.992], [5.543, 8.015, 19.815], [7.436, 5.829, 22.949], [5.923, 1.257, 16.978], [7.508, 10.581, 20.799], [1.979, 5.927, 18.92], [5.834, 10.164, 19.891], [3.781, 3.069, 20.567], [2.043, 9.724, 20.353], [3.934, 7.263, 24.475], [3.937, 4.458, 24.421], [2.046, 4.3, 20.314], [5.99, 5.099, 16.825], [0.432, 9.704, 24.42], [3.935, 5.832, 22.949], [7.105, 6.847, 19.385], [7.541, 2.992, 20.746], [7.441, 2.016, 24.49], [3.937, 0.584, 22.961], [0.438, 4.459, 24.416], [3.892, 6.754, 19.171], [5.69, 9.671, 22.47], [2.187, 6.951, 22.651], [5.691, 3.167, 24.056], [2.19, 1.699, 22.667], [9.256, 6.688, 16.152], [5.686, 6.945, 22.659], [0.422, 0.396, 20.89], [2.184, 9.674, 22.465], [9.189, 4.424, 22.466], [2.19, 3.17, 24.051], [5.69, 1.695, 22.674], [3.449, 1.687, 19.003], [8.671, 8.115, 19.366], [9.187, 1.699, 22.669], [7.438, 0.582, 22.962], [0.502, 3.151, 20.578], [0.249, 5.66, 20.767], [3.806, 5.724, 20.823], [2.186, 8.415, 24.044], [0.397, 8.385, 17.603], [5.772, 3.672, 20.464], [0.436, 5.834, 22.943], [7.441, 4.457, 24.424], [9.181, 9.674, 22.468], [9.244, 4.04, 20.394], [0.3, 7.03, 19.062], [0.437, 7.263, 24.471], [2.56, 5.307, 15.406], [9.304, 1.65, 17.787], [3.196, 7.74, 15.854], [9.178, 2.843, 18.674], [5.97, 0.932, 15.008], [9.202, 5.345, 16.816], [10.525, 1.711, 16.842], [2.264, 9.517, 16.865], [2.163, 0.666, 14.332], [4.049, 5.925, 17.323], [6.525, 10.026, 18.045], [1.741, 3.519, 16.406], [5.578, 1.726, 19.225], [9.424, 0.918, 14.969], [10.384, 4.488, 16.448], [0.934, 10.427, 14.933], [2.113, 2.124, 14.793], [8.572, 9.68, 15.253], [9.26, 5.584, 18.432], [3.621, 6.297, 15.82], [8.514, 8.606, 16.985], [3.998, 0.72, 17.299], [9.31, 0.284, 18.526], [7.918, 4.57, 16.498]]}, "notes_on_the_results": {"known_limit": "The melt's height was fixed by an assumed volume for each oxide, mostly near its crystal's, so the added thickness largely repeats that input, and says little about which volumes suit a glass. Also, the blank's own HfO₂ opens about two Si–O–Si bridges a cell, and leaves about four more oxygens on one Si, so a gain in bridges against the blank needn't mean that a layer makes any. "}, "run_times": ["melt and quench of 2 cells with the learned potential PET-MAD, 64 runs (168 atoms): 2,067 to 4,628 s each on 4 vCPUs (AMD EPYC, Intel Xeon).", "r²SCAN relaxation, 128 runs (168 atoms): 126 to 1,154 s each on 16 vCPUs (AMD EPYC, Intel Xeon).", "HSE06 single point, 4 runs (168 atoms): 426 to 1,003 s each on 16 vCPUs (AMD EPYC, Intel Xeon)."]}